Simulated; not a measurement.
{"formula": "Cd4As2I3", "space_group": "Pa-3", "property": "a calculation that gave no result", "of": "relaxed structure and ground state", "method": {"name": "r²SCAN", "program": "ABINIT 10.8.3", "in_general": "The crystal is relaxed with density functional theory in ABINIT, a plane-wave PAW code, using r²SCAN, a meta-GGA functional, with spin. DFT starts from a learned potential's guess (PET-MAD or PET-OMat) where that lies near the starting structure, and from the starting structure too where the guess goes far. A few collinear magnetic orders are tried wherever a moment survives, and the relaxation keeps the starting symmetry unless such an order lowers it. All this is at 0 K, for perfectly ordered crystals, without zero-point energy, spin–orbit coupling, a Hubbard U or long-range dispersion forces. ABINIT's PAW files are the JTH set, which was made with PBE."}, "notes": ["Its times may leave out other runs that it had begun."], "structure": {"relaxed_in": null, "starting_structure": "a measured one from the Crystallography Open Database", "before_relaxation": {"space_group": "Pa-3", "cell": {"a": 12.993}, "sites": [["Cd", "8c", 0.2176, 0.2176, 0.2176], ["Cd", "24d", 0.0048, 0.2417, 0.5341], ["As", "8c", 0.1033, 0.1033, 0.1033], ["As", "8c", 0.4467, 0.4467, 0.4467], ["I", "24d", 0.0631, 0.7433, 0.6862]]}}, "notes_on_the_results": {"notes": ["The electrons did not reach self-consistency."]}, "run_times": {"this_calculation": ["The learned potential PET-MAD, first guess at the structure, which DFT may not use (72 atoms): 12 s on 4 vCPUs (Intel Xeon).", "ABINIT, r²SCAN single point (72 atoms, 4 k-points, spin-polarised, light settings): 96 min on 16 vCPUs (AMD EPYC).", "The learned potential PET-OMat, finite-difference Hessian to precondition DFT's relaxation (72 atoms): 12 s on 4 vCPUs (Intel Xeon).", "ABINIT, r²SCAN relaxation, with its SCF unconverged, 2 runs (72 atoms, 4 k-points): 60 to 81 min each on 32 vCPUs.", "ABINIT, check of an input that wasn't run, unfinished: 1 s on 16 vCPUs (Intel Xeon).", "Together these used 101 vCPU-hours."]}}